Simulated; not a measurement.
{"formula": "Co5Ge2", "space_group": "P6_3cm", "property": "relaxed structure and formation energy", "method": {"name": "r²SCAN", "program": "dft", "known_error": "On magnetic metals in our tests, it missed measured formation enthalpies by 0.08 eV per atom and volumes by 2% on average. Its competing phases and elements may have used any of our builds. Put on one zero, their energies agreed within 0.13 meV per atom in nine of ten, but about one magnetic run in fifty ended in another state."}, "notes": ["A learned potential took the relaxation's first steps, and DFT finished it. No distortion of lower symmetry was looked for, except any that an order of spins or orbitals brings, so the crystal may be unstable against one.", "The hull is built from a list of measured and predicted phases of these elements, in the same method. Most of those were relaxed by a learned potential and then loosely by DFT, which in a few left the potential's cell as it was.", "In our tests the cohesive energies of 22 transition metals missed by 0.4 eV per atom on average, and a compound carries its elements' errors in proportion.", "The states at the Fermi level are averaged over about 0.1 eV.", "A label such as Co1 counts that element's sites, in the structure's order.", "The formation energy is relative to ferromagnetic fcc Co (lower in r²SCAN than its usual form) and diamond Ge.", "Our list of phases has no other structure of this formula, so none was compared.", "r²SCAN puts the magnetic metals Cr, Fe and Co too low in energy beside many of their compounds, so one that has been made can seem unstable, most of all where that element is among its competing phases. In our tests, the formation energies of CoSb, Co₂P, Zr₂Co, HfCo₂, FeGe, FeSi and Cr₃Si lay about 0.1 to 0.2 eV per atom above measured ones, but those of Pt's alloys with Cr or Fe (CrPt₃, FePt, FePt₃ and Fe₃Pt) lay about as far below.", "r²SCAN can give a metal moments that are too large, or that the real one lacks, and can choose the wrong order."], "values": {"formation_energy_eV_per_atom": 0.021, "energy_above_hull_meV_per_atom": 81, "cohesive_energy_eV_per_atom": 4.46, "band_gap_eV": 0.0, "states_at_fermi_level_per_eV_per_atom": 0.81, "unenhanced_sommerfeld_coefficient_mJ_per_K2_per_mol_of_atoms": 1.91, "density_g_per_cm3": 8.95, "volume_Å3_per_atom": 11.66, "magnetic_order": "ferromagnetic", "kind_of_order_is_decided_in_this_method": true, "net_moment_μB_per_formula_unit": 6.39, "dimensions_of_bonding": 3, "is_polar": true, "nearest_neighbours_Å": {"Co–Ge": 2.35, "Co–Co": 2.45}, "neighbours": {"Co1": "4 Ge (3 at 2.42 and 1 at 2.51 Å) and 9 Co (3 at 2.52, 3 at 2.56 and 3 at 2.97 Å)", "Co2": "4 Ge (3 at 2.41 and 1 at 2.49 Å) and 9 Co (3 at 2.45, 3 at 2.73 and 3 at 2.94 Å)", "Co3": "8 Co (7 at 2.45 to 2.63 and 1 at 2.97 Å) and 4 Ge (3 at 2.47 and 1 at 2.84 Å)", "Co4": "4 Ge (1 at 2.37, 1 at 2.38 and 2 at 2.39 Å) and 8 Co at 2.46 to 2.65 Å [anticuboctahedron]", "Co5": "4 Ge (2 at 2.35, 1 at 2.41 and 1 at 2.44 Å) and 9 Co at 2.50 to 2.73 Å", "Co6": "5 Ge (1 at 2.40, 2 at 2.68 and 2 at 2.71 Å) and 8 Co (6 at 2.46 to 2.60 and 2 at 2.94 Å)", "Ge1": "10 Co at 2.37 to 2.51 Å", "Ge2": "10 Co at 2.35 to 2.71 Å", "Ge3": "11 Co at 2.38 to 2.84 Å"}, "shortest_distances_of_other_pairs_Å": {"Ge–Ge": 3.48}, "lowest_mixture_of_other_formulas": [{"formula": "CoGe", "space_group": "Pnma", "share_of_atoms": 0.571, "formation_energy_eV_per_atom": -0.104, "structure_is_by_analogy": true}, {"formula": "Co", "share_of_atoms": 0.429}], "energy_above_that_mixture_meV_per_atom": 81}, "structure": {"cell": {"a": 6.798, "c": 12.238}, "sites": [["Co", "2a", 0, 0, 0], ["Co", "4b", "1/3", "2/3", 0.1394], ["Co", "6c", 0.296, 0, 0.1784], ["Co", "6c", 0.3113, 0, 0.3824], ["Co", "6c", 0.3561, 0, 0.7726], ["Co", "6c", 0.3686, 0, 0.9765], ["Ge", "2a", 0, 0, 0.295], ["Ge", "4b", "1/3", "2/3", 0.3425], ["Ge", "6c", 0.3278, 0, 0.5767]], "relaxed_in": "r²SCAN", "before_relaxation": {"source": "a guess, made by putting other elements into another crystal's structure, and relaxing or resizing it with learned potentials", "space_group": "P6_3cm", "cell": {"a": 6.795, "c": 12.254}, "sites": [["Co", "2a", 0, 0, 0], ["Co", "4b", "1/3", "2/3", 0.139], ["Co", "6c", 0.3025, 0, 0.1726], ["Co", "6c", 0.3175, 0, 0.3785], ["Co", "6c", 0.3514, 0, 0.7666], ["Co", "6c", 0.3611, 0, 0.9708], ["Ge", "2a", 0, 0, 0.2992], ["Ge", "4b", "1/3", "2/3", 0.3388], ["Ge", "6c", 0.3291, 0, 0.5714]]}}, "notes_on_the_results": {"notes": ["The relaxed crystal is itself among the listed phases, one built by analogy with a form of Ni₅Ge₂."]}, "run_times": {"relaxation_and_ground_state": ["The learned potential PET-OMat, first guess at the structure, which DFT may not use (42 atoms): 10 s on 4 vCPUs (AMD EPYC).", "r²SCAN single point, 38 runs: from 32 s (42 atoms, 81 k-points, light settings) to 8.8 min (84 atoms, 54 k-points, spin-polarised, light settings) on 16 vCPUs, summing to 80 min.", "r²SCAN relaxation, 5 runs (42 atoms, spin-polarised): from 2.5 min (108 k-points, 7 steps) to 5.0 min (108 k-points, 11 steps) on 16 vCPUs (Intel Xeon), summing to 17 min.", "r²SCAN single point with band energies (42 atoms, 256 k-points, bands at 64 k-points, spin-polarised): 4.5 min on 16 vCPUs (Intel Xeon).", "Together these used 27 vCPU-hours."]}}